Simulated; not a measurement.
{"formula": "KB5O6(OH)4·2H2O", "space_group": "Aea2", "property": "electronic permittivity and Born charges", "method": {"name": "HSE06 perturbation theory, with the ions held, on the structure from r²SCAN+rVV10", "program": "dft", "known_error": "In our tests of HSE06 on 19 crystals without moments, the electronic permittivity was typically 2% from the measured one, and at worst 35% too low, but no tested crystal was molecular or hydrogen-bonded."}, "notes": ["The indices and the reflectance, at normal incidence, hold well below the gap and above the vibrations, and the polarisability is by Clausius and Mossotti's relation. A single permittivity is a mean over directions, and the single index and the reflectance follow from the mean electronic permittivity. The principal indices are listed lowest first, and the birefringence is their spread.", "Tensors have x along a and y in the plane of a and b, and a Born tensor is that of the atom at its site's listed position, with a row for each direction of the field. An element's sites are numbered in the structure's order.", "The structure's stability wasn't tested in HSE06.", "The remaining notes are on the crystal's structure and ground state.", "The gap in r²SCAN+rVV10 is typically 20 to 30% too narrow, by our tests."], "caution": "The crystal's structure or ground state is in some doubt; see the notes after the results.", "structure": {"cell": {"a": 10.951, "b": 11.071, "c": 8.826}, "sites": [["K", "4a", 0, 0, -0.0017], ["H", "8b", 0.0119, 0.2427, 0.2699], ["H", "8b", 0.0237, 0.3566, 0.1639], ["H", "8b", 0.1609, 0.1721, 0.7295], ["H", "8b", 0.251, 0.3147, 0.1442], ["B", "4a", 0, 0, 0.4025], ["B", "8b", 0.1909, 0.0949, 0.3071], ["B", "8b", 0.2067, 0.4454, 0.9996], ["O", "8b", 0.0145, 0.1736, 0.7571], ["O", "8b", 0.0672, 0.0855, 0.3051], ["O", "8b", 0.0836, 0.4305, 1.0003], ["O", "8b", 0.215, 0.3851, 0.5917], ["O", "8b", 0.2379, 0.0268, 0.9031], ["O", "8b", 0.2486, 0.1742, 0.2135]], "relaxed_in": "r²SCAN+rVV10", "starting_structure": "a calculated one from the Materials Project"}, "values": {"electronic_permittivity": 2.11, "refractive_index": 1.45, "principal_refractive_indices": [1.427, 1.438, 1.489], "birefringence": 0.061, "reflectance_below_the_gap": 0.034, "electronic_polarisability_Å3_per_formula_unit": 17.2, "electronic_permittivity_tensor": [[2.22, 0, 0], [0, 2.07, 0], [0, 0, 2.04]], "born_charges_e": [{"site": "K", "mean": 1.19, "tensor": [[1.34, -0.04, 0], [-0.02, 1.0, 0], [0, 0, 1.21]]}, {"site": "H1", "mean": 0.54, "tensor": [[0.4, -0.22, 0.09], [-0.17, 0.9, -0.16], [0.08, -0.2, 0.31]]}, {"site": "H2", "mean": 0.57, "tensor": [[0.44, 0.19, -0.24], [0.18, 0.48, -0.36], [-0.21, -0.33, 0.79]]}, {"site": "H3", "mean": 0.72, "tensor": [[1.49, -0.05, -0.1], [-0.15, 0.34, 0.01], [0.03, -0.01, 0.32]]}, {"site": "H4", "mean": 0.68, "tensor": [[0.3, 0, 0.01], [0.09, 1.17, -0.42], [-0.06, -0.45, 0.57]]}, {"site": "B1", "mean": 2.35, "tensor": [[2.88, 0.14, 0], [0.16, 2.03, 0], [0, 0, 2.14]]}, {"site": "B2", "mean": 2.03, "tensor": [[2.54, 0.3, -0.22], [0.2, 1.73, -0.91], [-0.06, -0.86, 1.81]]}, {"site": "B3", "mean": 1.99, "tensor": [[2.51, 0, 0.25], [-0.05, 1.62, -0.88], [0.22, -0.9, 1.82]]}, {"site": "O1", "mean": -1.07, "tensor": [[-1.29, 0.01, 0.04], [0.02, -1.03, -0.23], [-0.04, -0.21, -0.9]]}, {"site": "O2", "mean": -1.55, "tensor": [[-2.15, -0.32, 0.26], [-0.28, -1.37, 0.41], [0.21, 0.43, -1.13]]}, {"site": "O3", "mean": -1.53, "tensor": [[-2.24, 0.1, -0.24], [0.08, -1.05, 0.46], [-0.22, 0.45, -1.29]]}, {"site": "O4", "mean": -1.29, "tensor": [[-1.16, -0.23, 0.37], [-0.2, -1.42, 0.59], [0.32, 0.54, -1.3]]}, {"site": "O5", "mean": -1.42, "tensor": [[-1.31, 0.02, 0.05], [-0.03, -1.39, 0.9], [0.1, 0.91, -1.56]]}, {"site": "O6", "mean": -1.43, "tensor": [[-1.64, -0.39, 0.33], [-0.43, -1.52, 0.53], [0.34, 0.58, -1.12]]}]}, "measured": ["Measured: refractive index 1.436 (santite, at 589 nm, single value given for orthorhombic crystal)."], "ground_state": {"method": "r²SCAN+rVV10", "program": "dft", "energy_above_hull_meV_per_atom": 6, "magnetic_order": "none"}, "notes_on_the_results": {"notes": ["Light that passes straight through the layers has indices of 1.427 and 1.489, which differ by 0.061.", "The remaining notes are on the crystal's structure and ground state.", "Learned potentials relaxed some other structures of this formula and put them higher, and DFT didn't calculate them, so one may still be lower."]}, "run_times": {"this_property": ["HSE06 single point (52 atoms, 4 k-points): 12 s on 16 vCPUs (AMD EPYC).", "HSE06 DFPT permittivity and Born charges with their ground state (52 atoms, 4 k-points, further k-points of its own for the field's response): 43 s on 16 vCPUs (AMD EPYC).", "Together these used 15 vCPU-minutes."]}}